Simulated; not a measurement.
{"material": "amorphous SiO₂/largely crystalline HfO₂ with an oxide layer of 50% Lu and 50% Tl", "family": "dipole layers between amorphous silica and largely crystalline hafnia", "design": {"dopant": "Tl", "codopant": "Lu", "share": 50}, "added_cations_1e14_per_cm2": {"Lu": 3.63, "Tl": 3.63}, "method": "Learned potentials made this structure. NEP89 quenched the two films, and PET-MAD relaxed them, and then, with every mass set to 25 u, melted the middle of the stack at 5000 K, held it at 3200 K for 4.5 ps, cooled it to 1400 K in 9 ps and then to 100 K, and relaxed it. r²SCAN at 500 eV (PAW, Γ point, dipole correction) then relaxed it for up to 12 steps, towards 0.12 eV/Å. Atoms tagged 0 stayed where the potentials put them, and those tagged 2 moved as one body. The undoped stacks' and crystalline oxides' values were calculated beforehand in the DFT code, with the same PAW files. A threshold shift is the vacuum step of a blank, which is the same stack with a layer of HfO₂, less this stack's.", "check_against_measurements": "This method missed its check: for six elements, differences between mean shifts were 0.32 V off, where 0.25 was allowed and predicting no change gives 0.44. That supports a large change's direction, and not its size. The other quantities are unchecked. No measured shift was compared for Lu. No measured shift was compared for Tl.", "limits": "There is no silicon channel, gate metal or fixed charge, and the layer was put at the interface by hand. The potentials have no explicit long-range electrostatics. PET-MAD's energies favour large dipoles more than r²SCAN's do, so it probably exaggerates differences between layers. The slab's free faces can set its gap. The melt's height is fixed by an assumed volume for each oxide, which the added thickness mostly repeats.", "note": "This is one small glass. Its step scatters from glass to glass by 0.6 to 1.2 V, depending on the layer, so only the mean of many is a prediction. A state's shares are as the DFT code divides it among the atoms, and another division would give other shares.", "zero_of_the_shifts": "The blank only adds HfO₂ to HfO₂, which should shift nothing, yet its vacuum step lies 0.26 ± 0.05 V from that of the stack with no layer, for an unknown cause. So the zero of these shifts is unsure by about that much, and those from the blank were mostly more negative than the measured ones.", "threshold_shift_of_all_cells_V": {"mean": -0.734, "standard_error": 0.084, "cells": 125, "mean_from_the_stack_with_no_layer": -0.454}, "r2SCAN": {"vacuum_step_hafnia_less_silica_eV": 0.046, "slab_gap_eV": 3.506, "highest_filled_state_shares": {"Si": 0.0, "O": 0.71, "Hf": 0.04, "Tl": 0.22, "Lu": 0.03}, "lowest_empty_state_shares": {"Si": 0.01, "O": 0.38, "Hf": 0.09, "Tl": 0.5, "Lu": 0.02}, "threshold_shift_V": -2.138, "largest_force_left_eV_per_angstrom": 0.392, "dopants": {"Lu": {"effective_coordination_number": 5.79, "oxygen_bond_angstrom": 2.214, "share_of_its_oxygens_on_Si": 0.15, "share_of_its_oxygens_on_Hf": 0.8}, "Tl": {"effective_coordination_number": 4.73, "oxygen_bond_angstrom": 2.819, "share_of_its_oxygens_on_Si": 0.41, "share_of_its_oxygens_on_Hf": 0.59}}, "Si_O_Si_bridges": 45, "oxygens_on_one_Si": 5, "O_O_bonds": 0}, "structure_from_the_learned_potentials": {"cell_angstrom": [10.5, 10.5, 29.0], "elements": "Si O Si Si Si O O O O Si O O Si O O O O O Si O O Si O O Si Si O Si O Si O O O O Si O O Si O Si O O O Si Si O Si Si Si O Si O O O Si O O O O O O O O Si O O O O O Si O O O Hf Hf Hf Hf Hf Hf O Hf O Hf O O O O O Hf Hf O O O O Hf O O O Hf O O O O O Hf O O O O Hf Hf Hf Hf O O O O O O O O Hf O Hf O O O Hf O O O O Hf O O O O Hf O Hf O O Hf O Tl Lu Lu O O O O Tl O O Lu O Lu O Tl Tl", "tags": "1111011000111011111000110010011000100100011110010011110001100100001101111212212111112121222112222111121212112122121122111121122111221122222212221111111111111111", "positions_angstrom": [[10.245, 9.775, 13.608], [9.3, 0.038, 12.496], [4.555, 6.907, 13.293], [2.358, 7.444, 9.491], [8.864, 7.868, 6.345], [10.218, 2.43, 11.982], [1.722, 6.332, 10.467], [5.533, 2.681, 6.682], [7.373, 4.471, 6.042], [2.384, 2.802, 8.898], [3.023, 10.204, 12.444], [9.331, 4.168, 10.313], [4.854, 4.533, 11.597], [10.433, 10.126, 8.573], [4.706, 9.962, 10.441], [9.034, 1.168, 9.905], [0.67, 0.265, 14.503], [3.366, 1.735, 9.673], [8.07, 7.489, 9.388], [9.747, 3.645, 5.393], [7.304, 3.575, 8.486], [9.928, 2.061, 5.773], [2.905, 6.615, 12.944], [0.859, 0.336, 10.978], [4.35, 5.27, 8.802], [6.373, 3.944, 7.193], [2.389, 8.746, 10.438], [0.784, 9.171, 7.561], [3.167, 4.187, 8.683], [2.152, 5.616, 11.86], [0.767, 4.776, 12.097], [6.188, 0.344, 5.663], [8.029, 0.079, 7.509], [1.421, 7.861, 8.246], [0.184, 3.67, 11.044], [2.064, 2.247, 7.434], [4.922, 0.519, 8.016], [6.22, 1.87, 11.946], [10.311, 8.581, 6.424], [8.949, 4.845, 6.175], [3.718, 6.763, 8.882], [9.304, 9.043, 14.691], [5.371, 5.864, 12.353], [8.483, 4.561, 9.025], [4.749, 0.863, 9.593], [1.906, 10.106, 6.878], [2.13, 1.106, 6.301], [9.876, 0.952, 11.301], [5.07, 1.144, 6.516], [5.334, 5.141, 7.533], [4.575, 9.869, 12.07], [4.899, 8.419, 12.744], [5.97, 1.66, 10.318], [7.764, 5.94, 9.538], [7.746, 10.481, 5.903], [3.649, 1.097, 5.718], [9.071, 6.394, 5.67], [5.259, 4.812, 10.059], [8.716, 1.756, 15.803], [9.815, 1.931, 7.402], [0.899, 1.515, 5.302], [5.529, 0.536, 12.676], [9.45, 4.824, 7.732], [9.256, 0.728, 8.341], [8.181, 7.773, 7.83], [7.981, 8.925, 5.463], [3.234, 4.449, 11.63], [5.322, 3.187, 12.289], [8.751, 1.072, 5.186], [1.736, 9.644, 11.621], [8.233, 8.458, 10.544], [1.131, 3.129, 9.856], [1.653, 1.014, 20.002], [6.932, 9.172, 23.385], [5.044, 7.874, 18.701], [8.682, 6.588, 22.286], [5.18, 1.336, 22.284], [3.368, 5.2, 19.609], [5.18, 6.586, 22.287], [10.307, 6.431, 18.286], [7.067, 4.873, 19.727], [5.249, 3.947, 16.303], [10.357, 5.638, 16.326], [6.854, 8.584, 19.56], [1.679, 10.467, 23.755], [1.334, 6.999, 16.357], [10.435, 5.18, 21.807], [10.359, 8.544, 19.498], [10.431, 9.175, 23.386], [1.68, 6.586, 22.291], [10.428, 10.429, 21.802], [1.57, 3.814, 20.016], [1.082, 9.583, 17.525], [3.429, 10.424, 21.8], [10.431, 3.923, 23.388], [6.932, 2.45, 21.996], [1.678, 2.773, 23.811], [1.658, 6.362, 20.113], [6.606, 5.492, 16.024], [7.489, 4.593, 14.552], [8.511, 6.311, 20.088], [8.682, 8.024, 23.813], [6.326, 7.05, 17.463], [5.18, 10.465, 23.756], [6.884, 0.058, 19.432], [10.432, 7.705, 21.996], [8.575, 6.515, 16.257], [8.729, 3.741, 19.82], [8.679, 10.466, 23.76], [3.552, 0.133, 19.541], [8.682, 1.337, 22.285], [3.431, 9.173, 23.384], [10.325, 10.46, 19.511], [1.681, 8.026, 23.814], [5.213, 1.078, 20.208], [5.174, 6.4, 20.154], [6.933, 10.423, 21.8], [3.43, 7.699, 21.998], [5.101, 9.885, 18.304], [8.578, 9.928, 17.98], [10.492, 1.433, 17.995], [4.984, 2.846, 17.892], [10.43, 2.457, 21.993], [1.621, 2.613, 18.472], [3.091, 3.968, 17.978], [6.932, 7.699, 21.997], [8.678, 5.215, 23.757], [1.49, 7.744, 18.343], [8.649, 0.956, 20.12], [0.114, 4.002, 17.763], [5.181, 2.773, 23.81], [3.427, 5.172, 21.804], [10.369, 5.028, 19.714], [5.193, 3.932, 19.544], [6.928, 5.173, 21.802], [3.43, 2.45, 21.996], [5.179, 5.214, 23.76], [3.429, 3.921, 23.387], [8.682, 2.774, 23.813], [1.678, 1.338, 22.282], [7.359, 4.486, 17.741], [5.181, 8.024, 23.811], [6.931, 3.921, 23.385], [1.681, 5.216, 23.767], [3.001, 4.891, 15.507], [8.454, 7.732, 18.32], [10.001, 10.492, 16.314], [5.029, 6.627, 14.801], [3.436, 6.612, 18.158], [3.058, 8.756, 19.364], [7.655, 2.134, 12.517], [2.676, 9.28, 15.415], [3.358, 1.504, 18.0], [6.677, 1.686, 18.015], [8.832, 3.056, 14.106], [10.314, 4.4, 14.83], [8.643, 2.648, 17.814], [0.771, 8.84, 12.675], [6.645, 0.17, 15.582], [8.537, 6.856, 13.294]]}, "structure_after_r2SCAN": {"cell_angstrom": [10.5, 10.5, 29.0], "elements": "Si O Si Si Si O O O O Si O O Si O O O O O Si O O Si O O Si Si O Si O Si O O O O Si O O Si O Si O O O Si Si O Si Si Si O Si O O O Si O O O O O O O O Si O O O O O Si O O O Hf Hf Hf Hf Hf Hf O Hf O Hf O O O O O Hf Hf O O O O Hf O O O Hf O O O O O Hf O O O O Hf Hf Hf Hf O O O O O O O O Hf O Hf O O O Hf O O O O Hf O O O O Hf O Hf O O Hf O Tl Lu Lu O O O O Tl O O Lu O Lu O Tl Tl", "tags": "1111011000111011111000110010011000100100011110010011110001100100001101111212212111112121222112222111121212112122121122111121122111221122222212221111111111111111", "positions_angstrom": [[9.904, 9.65, 13.526], [9.098, -0.082, 12.327], [4.279, 6.905, 13.274], [2.319, 7.384, 9.49], [8.864, 7.868, 6.345], [10.197, 2.324, 11.955], [1.627, 6.189, 10.321], [5.533, 2.681, 6.682], [7.373, 4.471, 6.042], [2.384, 2.802, 8.898], [2.886, 10.159, 12.481], [9.277, 4.093, 10.311], [4.758, 4.524, 11.605], [10.433, 10.126, 8.573], [4.54, 9.931, 10.429], [8.986, 1.171, 9.869], [0.062, 0.19, 14.581], [3.319, 1.715, 9.674], [7.896, 7.503, 9.365], [9.747, 3.645, 5.393], [7.304, 3.575, 8.486], [9.928, 2.061, 5.773], [2.692, 6.637, 12.788], [0.767, 0.23, 10.965], [4.35, 5.27, 8.802], [6.373, 3.944, 7.193], [2.287, 8.602, 10.547], [0.784, 9.171, 7.561], [3.167, 4.187, 8.683], [2.025, 5.547, 11.761], [0.672, 4.712, 12.066], [6.188, 0.344, 5.663], [8.029, 0.079, 7.509], [1.421, 7.861, 8.246], [0.122, 3.576, 11.034], [2.064, 2.247, 7.434], [4.922, 0.519, 8.016], [6.121, 1.823, 11.865], [10.311, 8.581, 6.424], [8.949, 4.845, 6.175], [3.718, 6.763, 8.882], [8.866, 8.8, 14.411], [5.188, 5.845, 12.428], [8.483, 4.553, 9.023], [4.676, 0.818, 9.579], [1.906, 10.106, 6.878], [2.13, 1.106, 6.301], [9.796, 0.893, 11.265], [5.07, 1.144, 6.516], [5.334, 5.141, 7.533], [4.432, 9.841, 12.063], [4.751, 8.388, 12.732], [5.914, 1.598, 10.256], [7.78, 5.935, 9.536], [7.746, 10.481, 5.903], [3.649, 1.097, 5.718], [9.071, 6.394, 5.67], [5.23, 4.848, 10.09], [7.861, 1.443, 15.73], [9.815, 1.931, 7.402], [0.899, 1.515, 5.302], [5.398, 0.523, 12.621], [9.45, 4.824, 7.732], [9.256, 0.728, 8.341], [8.181, 7.773, 7.83], [7.981, 8.925, 5.463], [3.146, 4.408, 11.586], [5.254, 3.156, 12.222], [8.751, 1.072, 5.186], [1.607, 9.556, 11.677], [7.765, 8.51, 10.495], [1.095, 3.106, 9.824], [0.564, 0.785, 19.85], [5.791, 8.933, 23.196], [3.955, 7.582, 18.542], [7.541, 6.349, 22.097], [4.039, 1.098, 22.094], [2.259, 4.932, 19.43], [4.039, 6.347, 22.098], [9.233, 6.164, 18.175], [5.906, 4.815, 19.42], [4.253, 3.744, 16.105], [9.277, 5.424, 16.239], [5.76, 8.373, 19.346], [0.538, 10.228, 23.565], [0.231, 6.772, 16.281], [9.294, 4.941, 21.617], [9.304, 8.309, 19.325], [9.29, 8.936, 23.196], [0.539, 6.348, 22.101], [9.286, 10.19, 21.612], [0.492, 3.571, 19.839], [0.217, 9.396, 17.512], [2.288, 10.185, 21.61], [9.29, 3.684, 23.198], [5.791, 2.211, 21.806], [0.537, 2.534, 23.622], [0.587, 6.123, 19.93], [5.763, 5.18, 15.917], [6.87, 4.21, 14.665], [7.442, 6.115, 19.947], [7.541, 7.785, 23.624], [5.401, 6.387, 17.738], [4.039, 10.226, 23.567], [5.711, -0.168, 19.289], [9.291, 7.466, 21.806], [7.545, 6.454, 16.128], [7.581, 3.556, 19.686], [7.538, 10.227, 23.571], [2.4, -0.159, 19.336], [7.541, 1.098, 22.096], [2.29, 8.934, 23.195], [9.252, 10.223, 19.376], [0.54, 7.788, 23.625], [4.042, 0.816, 20.004], [4.01, 6.172, 20.008], [5.792, 10.184, 21.611], [2.289, 7.46, 21.809], [3.977, 9.587, 18.095], [7.6, 9.666, 17.744], [9.472, 1.153, 17.862], [3.877, 2.625, 17.649], [9.289, 2.218, 21.803], [0.544, 2.383, 18.286], [1.998, 3.726, 17.756], [5.791, 7.46, 21.807], [7.537, 4.976, 23.568], [0.447, 7.477, 18.231], [7.516, 0.744, 19.863], [-1.002, 3.722, 17.612], [4.04, 2.534, 23.62], [2.286, 4.933, 21.615], [9.224, 4.734, 19.568], [4.111, 3.732, 19.279], [5.787, 4.934, 21.612], [2.289, 2.211, 21.807], [4.038, 4.975, 23.57], [2.288, 3.682, 23.198], [7.541, 2.535, 23.624], [0.537, 1.1, 22.093], [6.423, 4.088, 17.551], [4.04, 7.785, 23.621], [5.79, 3.682, 23.196], [0.54, 4.977, 23.577], [2.016, 4.965, 15.34], [7.44, 7.521, 18.207], [9.116, 10.193, 16.193], [4.564, 6.616, 14.816], [2.389, 6.343, 17.935], [2.061, 8.419, 19.277], [7.582, 2.075, 12.357], [2.058, 9.435, 15.637], [2.265, 1.241, 17.78], [5.534, 1.374, 17.803], [8.328, 2.821, 14.188], [9.749, 4.277, 14.722], [7.553, 2.264, 17.832], [0.604, 8.808, 12.731], [5.764, -0.011, 15.571], [8.055, 6.732, 13.168]]}, "run_times": ["melt and quench of 2 cells with the learned potential PET-MAD, 64 runs (160 atoms): 1,968 to 5,215 s each on 4 vCPUs (AMD EPYC, Intel Xeon).", "r²SCAN relaxation, 125 runs (160 atoms): 128 to 1,288 s each on 16 vCPUs (AMD EPYC, Intel Xeon).", "HSE06 single point, 4 runs (160 atoms): 514 to 918 s each on 16 vCPUs (AMD EPYC, Intel Xeon)."]}